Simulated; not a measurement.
{"formula": "(NH4)4P2O7", "space_group": "C2/c", "property": "electric field gradients and quadrupole couplings", "method": {"name": "r²SCAN+rVV10", "program": "dft", "known_error": "In our tests on 74 crystals, 83 quadrupole couplings of various elements lay typically 10% from the measured ones, and within 25% four times in five, though small ones can be far off."}, "notes": ["The gradients are for atoms at rest. Vzz is the tensor's principal value of largest size. A coupling is the size of eQVzz/h, for the isotope's tabulated quadrupole moment Q (Stone, IAEA, INDC(NDS)-0833, 2021). A site's number counts its element's sites in the structure's order.", "Our tests had no ²H, and no ¹⁴N in a molecule. Where water or a CH₃, NH₃ or NH₄ group turns, a measured coupling is an average, and can be far smaller.", "The remaining notes are on the crystal's structure and ground state.", "In a crystal of molecules, the gap in r²SCAN+rVV10 was typically 35 to 45% narrower than by G₀W₀ in our tests."], "caution": "Some of these results are doubtful; see the notes after them.", "values": {"sites": {"N1": {"Vzz_1e21_V_per_m2": 0.83, "asymmetry": 0.27, "Vzz_axis": "towards a neighbouring H", "isotope": "14N", "quadrupole_coupling_size_MHz": 0.411, "highest_NQR_line_MHz": 0.336}, "N2": {"Vzz_1e21_V_per_m2": 0.31, "asymmetry": 0.95, "Vzz_axis": "at 32° to the line to its nearest atom, an H", "isotope": "14N", "quadrupole_coupling_size_MHz": 0.155, "highest_NQR_line_MHz": 0.153}, "H1": {"Vzz_1e21_V_per_m2": 3.0, "asymmetry": 0.04, "isotope": "2H", "quadrupole_coupling_size_MHz": 0.207, "highest_NQR_line_MHz": 0.158}, "H2": {"Vzz_1e21_V_per_m2": 2.35, "asymmetry": 0.02, "isotope": "2H", "quadrupole_coupling_size_MHz": 0.163, "highest_NQR_line_MHz": 0.123}, "H3": {"Vzz_1e21_V_per_m2": 2.25, "asymmetry": 0.01, "isotope": "2H", "quadrupole_coupling_size_MHz": 0.156, "highest_NQR_line_MHz": 0.117}, "H4": {"Vzz_1e21_V_per_m2": 2.43, "asymmetry": 0.02, "isotope": "2H", "quadrupole_coupling_size_MHz": 0.168, "highest_NQR_line_MHz": 0.127}, "H5": {"Vzz_1e21_V_per_m2": 2.84, "asymmetry": 0.05, "isotope": "2H", "quadrupole_coupling_size_MHz": 0.196, "highest_NQR_line_MHz": 0.15}, "H6": {"Vzz_1e21_V_per_m2": 2.65, "asymmetry": 0.03, "isotope": "2H", "quadrupole_coupling_size_MHz": 0.183, "highest_NQR_line_MHz": 0.139}, "H7": {"Vzz_1e21_V_per_m2": 2.3, "asymmetry": 0.02, "isotope": "2H", "quadrupole_coupling_size_MHz": 0.159, "highest_NQR_line_MHz": 0.12}, "H8": {"Vzz_1e21_V_per_m2": 2.5, "asymmetry": 0.01, "isotope": "2H", "quadrupole_coupling_size_MHz": 0.173, "highest_NQR_line_MHz": 0.13}, "P": {"Vzz_1e21_V_per_m2": 6.17, "asymmetry": 0.03}, "O1": {"Vzz_1e21_V_per_m2": 12.1, "asymmetry": 0.5, "isotope": "17O", "quadrupole_coupling_size_MHz": 7.51, "highest_NQR_line_MHz": 2.16}, "O2": {"Vzz_1e21_V_per_m2": 8.19, "asymmetry": 0.26, "isotope": "17O", "quadrupole_coupling_size_MHz": 5.07, "highest_NQR_line_MHz": 1.5}, "O3": {"Vzz_1e21_V_per_m2": 8.19, "asymmetry": 0.12, "isotope": "17O", "quadrupole_coupling_size_MHz": 5.07, "highest_NQR_line_MHz": 1.52}, "O4": {"Vzz_1e21_V_per_m2": 8.01, "asymmetry": 0.13, "isotope": "17O", "quadrupole_coupling_size_MHz": 4.96, "highest_NQR_line_MHz": 1.48}}}, "structure": {"cell": {"a": 11.664, "b": 6.467, "c": 13.618, "beta": 104.81}, "sites": [["N", "8f", 0.07, 0.1816, 0.1011], ["N", "8f", 0.233, 0.3657, 0.621], ["H", "8f", 0.0164, 0.2943, 0.1188], ["H", "8f", 0.0388, 0.0372, 0.1167], ["H", "8f", 0.0597, 0.1914, 0.0226], ["H", "8f", 0.1589, 0.2006, 0.1389], ["H", "8f", 0.1861, 0.3179, 0.6716], ["H", "8f", 0.179, 0.4006, 0.55], ["H", "8f", 0.2101, 0.2541, 0.3872], ["H", "8f", 0.2214, 0.0005, 0.3499], ["P", "8f", 0.0922, 0.3557, 0.8477], ["O", "4e", 0, 0.5385, 0.25], ["O", "8f", 0.0238, 0.1992, 0.8933], ["O", "8f", 0.1311, 0.4579, 0.4164], ["O", "8f", 0.1904, 0.2585, 0.8082]], "relaxed_in": "r²SCAN+rVV10", "starting_structure": "a measured one from the Crystallography Open Database"}, "ground_state": {"method": "r²SCAN+rVV10", "program": "dft", "energy_above_hull_meV_per_atom": 0, "magnetic_order": "none"}, "notes_on_the_results": {"notes": ["By Löwdin's projections, N1's p orbital along the axis of Vzz holds 1.40 electrons, and the two across it 1.43 each on average; N2's p orbital along the axis of Vzz holds 1.41 electrons, and the two across it 1.43 each on average. These counts move charge from anions to cations, so they compare only between sites with like neighbours, and to about 0.03 electron. In our tests an imbalance of under 0.2 electron followed the gradient poorly.", "Where the asymmetry is near 1, Vzz's sign and axis say little."]}, "run_times": {"this_property": ["r²SCAN+rVV10 single point with electric field gradients (58 atoms, 100 k-points): 27 s on 16 vCPUs (AMD EPYC).", "r²SCAN+rVV10 single point (58 atoms, 100 k-points): 40 s on 16 vCPUs (AMD EPYC).", "Together these used 18 vCPU-minutes."]}}